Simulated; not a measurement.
{"formula": "Pt5SiBi", "space_group": "P4/mmm", "property": "orbital make-up of the electronic states", "method": {"name": "r²SCAN, with Löwdin's projections of the states", "program": "our DFT code", "known_error": "In our tests on 61 crystals, our DFT code and VASP agreed within 0.05 eV on a centre and 1 point on a share nine times in ten, but another choice of orbitals often changes a share by 10 to 60% of itself, and typically moves a centre by 0.1 eV, or by 0.3 for an early metal's d and 0.7 for a metal's p."}, "notes": ["Our DFT code projects the states on free atoms' orbitals, made orthogonal by Löwdin's method, and our own script averages over energy, so counts and shares are approximate.", "A shell's centre is the mean energy of the middle 80% of its filled states, over all its element's atoms, and its marks are the means around their 10% and 90% points. Its count includes its share of the bonds, so a formally empty shell has one too.", "Energies are from the Fermi level, and states are counted down to −12 eV, or −17 for Si 3p, Bi 6s and Bi 6p. A shell may have gaps between its marks, so its centre is a mean and needn't be a level. Weight in a distant band can pull a mark far out, and the centre too.", "Densities of states are of both spins, and are converged to about 5%, except beside narrow peaks and in dips. Those at the Fermi level are averaged over about 0.1 eV, so beside a steep edge they take in its tail.", "The rest of the states lies in shells that aren't named, such as most elements' outer s, or in no orbital, as between the atoms. Most metals' empty p shells aren't projected on, so their neighbours' counts and shares take in part of that weight.", "These states are calculated without spin–orbit coupling, which would split Bi 6p and Pt 5d."], "structure": {"cell": {"a": 3.988, "c": 7.38}, "sites": [["Pt", "1a", 0, 0, 0], ["Pt", "4i", 0, 0.5, 0.3065], ["Si", "1b", 0, 0, 0.5], ["Bi", "1c", 0.5, 0.5, 0]], "relaxed_in": "r²SCAN", "starting_structure": "a calculated one from the Alexandria database"}, "values": {"filled_shells": {"Pt 5d": {"electrons_per_atom": 9.0, "centre_eV": -3.53, "lower_mark_eV": -6.0, "upper_mark_eV": -1.5}, "Si 3p": {"electrons_per_atom": 2.8, "centre_eV": -5.47, "lower_mark_eV": -7.6, "upper_mark_eV": -1.8}, "Bi 6s": {"electrons_per_atom": 1.8, "centre_eV": -11.35, "lower_mark_eV": -13.2, "upper_mark_eV": -2.2}, "Bi 6p": {"electrons_per_atom": 2.9, "centre_eV": -5.29, "lower_mark_eV": -7.5, "upper_mark_eV": -1.6}}, "states_at_the_fermi_level_per_eV_per_atom": 0.5, "mean_states_per_eV_per_atom_in_ranges_from_the_fermi_level": {"−1.5 to 0 eV": 0.5, "−0.3 to 0 eV": 0.4, "0 to 0.3 eV": 0.48, "0 to 1.5 eV": 0.4}, "shares_at_the_fermi_level_percent": {"Pt 5d": 55, "Bi 6p": 14, "Bi 6s": 4, "Si 3p": 2, "the rest": 25}, "states_at_the_fermi_level_per_eV_per_atom_of_its_element": {"Pt 5d": 0.39, "Si 3p": 0.057, "Bi 6s": 0.13, "Bi 6p": 0.49}}, "ground_state": {"method": "r²SCAN", "program": "our DFT code", "energy_above_hull_meV_per_atom": 72, "magnetic_order": "none"}, "notes_on_the_results": {"notes": ["Within 1.5 eV of the Fermi level the density of states, per eV and atom and averaged over about 0.1 eV, is highest (1.16) at the lower end of that range. Within 1.5 eV of the Fermi level it is lowest (0.18) at −0.55 eV."]}, "run_times": {"this_property": ["Our DFT code, r²SCAN single point with density of states (7 atoms, 405 k-points, 2,601-point k-mesh for the density of states): 30 s on 4 vCPUs (AMD EPYC)."]}}